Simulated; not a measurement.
{"formula": "V4AuC2As", "space_group": "P-6m2", "property": "orbital make-up of the electronic states", "method": {"name": "r²SCAN, with Löwdin's projections of the states", "program": "our DFT code", "known_error": "In our tests on 61 crystals, our DFT code and VASP agreed within 0.05 eV on a centre and 1 point on a share nine times in ten, but another choice of orbitals often changes a share by 10 to 60% of itself, and typically moves a centre by 0.1 eV, or by 0.3 for an early metal's d and 0.7 for a metal's p."}, "notes": ["Our DFT code projects the states on free atoms' orbitals, made orthogonal by Löwdin's method, and our own script averages over energy, so counts and shares are approximate.", "A shell's centre is the mean energy of the middle 80% of its filled states, over all its element's atoms, and its marks are the means around their 10% and 90% points. Its count includes its share of the bonds, so a formally empty shell has one too.", "Energies are from the Fermi level, and states are counted down to −12 eV, or −17 for V 3d, C 2p, As 4s and As 4p. A shell may have gaps between its marks, so its centre is a mean and needn't be a level. Weight in a distant band can pull a mark far out, and the centre too.", "Densities of states are of both spins, and are converged to about 5%, except beside narrow peaks and in dips. Those at the Fermi level are averaged over about 0.1 eV, so beside a steep edge they take in its tail.", "The rest of the states lies in shells that aren't named, such as most elements' outer s, or in no orbital, as between the atoms. Most metals' empty p shells aren't projected on, so their neighbours' counts and shares take in part of that weight.", "These states are calculated without spin–orbit coupling, which would split Au 5d."], "caution": "The crystal's structure or ground state is in some doubt; see the notes after the results.", "structure": {"cell": {"a": 3.033, "c": 12.174}, "sites": [["V", "2g", 0, 0, 0.3519], ["V", "2h", "1/3", "2/3", 0.1806], ["Au", "1a", 0, 0, 0], ["C", "2i", "2/3", "1/3", 0.2624], ["As", "1d", "1/3", "2/3", 0.5]], "relaxed_in": "r²SCAN", "starting_structure": "a calculated one from the Open Quantum Materials Database"}, "values": {"filled_shells": {"V 3d": {"electrons_per_atom": 3.9, "centre_eV": -2.77, "lower_mark_eV": -6.9, "upper_mark_eV": -0.5}, "Au 5d": {"electrons_per_atom": 9.6, "centre_eV": -4.75, "lower_mark_eV": -6.0, "upper_mark_eV": -3.0}, "C 2p": {"electrons_per_atom": 3.3, "centre_eV": -4.61, "lower_mark_eV": -6.3, "upper_mark_eV": -3.4}, "As 4s": {"electrons_per_atom": 1.6, "centre_eV": -12.13, "lower_mark_eV": -14.2, "upper_mark_eV": -8.0}, "As 4p": {"electrons_per_atom": 3.6, "centre_eV": -4.46, "lower_mark_eV": -7.8, "upper_mark_eV": -1.5}}, "states_at_the_fermi_level_per_eV_per_atom": 0.67, "mean_states_per_eV_per_atom_in_ranges_from_the_fermi_level": {"−1.5 to 0 eV": 0.62, "−0.3 to 0 eV": 0.56, "0 to 0.3 eV": 0.66, "0 to 1.5 eV": 0.98}, "shares_at_the_fermi_level_percent": {"V 3d": 81, "Au 5d": 5, "As 4p": 3, "C 2p": 3, "As 4s": 1, "the rest": 7}, "states_at_the_fermi_level_per_eV_per_atom_of_its_element": {"V 3d": 1.08, "Au 5d": 0.29, "C 2p": 0.075, "As 4s": 0.036, "As 4p": 0.17}}, "ground_state": {"method": "r²SCAN", "program": "our DFT code", "energy_above_hull_meV_per_atom": 52, "magnetic_order": "ferromagnetic", "kind_of_order_is_decided_in_this_method": false}, "notes_on_the_results": {"notes": ["Within 1.5 eV of the Fermi level the density of states, per eV and atom and averaged over about 0.1 eV, is highest (1.54) at +1.15 eV. Within 1.5 eV of the Fermi level it is lowest (0.27) at −0.35 eV.", "The remaining notes are on the crystal's structure and ground state.", "The magnetic order is undecided, since the lowest states are too close to rank with confidence. DFT often gives a metal weak moments that the real one lacks, so this one's may not be real."]}, "run_times": {"this_property": ["Our DFT code, r²SCAN single point with density of states (8 atoms, 507 k-points, 3,750-point k-mesh for the density of states, spin-polarised): 37 s on 16 vCPUs (AMD EPYC)."]}}